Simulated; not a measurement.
{"formula": "Ti3SiC2", "space_group": "P6_3/mmc", "property": "sound speeds, the Debye temperature, and rough estimates of the thermal conductivity", "method": {"name": "Christoffel's equation for sound, starting from the crystal as relaxed in PBE+D3", "program": "dft", "run_in": "PBE+D3", "by_quantity": ["Debye temperature, longitudinal speed of sound, transverse speed of sound: PBE+D3, from the elastic constants"], "in_general": "The elastic constants, from strained cells in the ground state's own method, give the speeds and the Debye temperature. Cahill's model gives the conductivity of a glass, and Slack's formula a rough one for the crystal, with no scattering calculated and the anharmonicity guessed from Poisson's ratio. In our test on 51 measured crystals, with r²SCAN's elastic constants, Slack's was typically off by a factor of 2.6, either way. The ground state's own program gives the stresses. Our own scripts fit the elastic constants to them, and apply the published formulas."}, "structure": {"cell": {"a": 3.037, "c": 17.528}, "sites": [["Ti", "2a", 0, 0, 0], ["Ti", "4f", "1/3", "2/3", 0.1355], ["Si", "2b", 0, 0, 0.25], ["C", "4f", "1/3", "2/3", 0.5724]], "relaxed_in": "PBE+D3", "starting_structure": "a measured one from the Crystallography Open Database"}, "values": {"longitudinal_sound_speed_of_a_polycrystal_in_km/s": 9.31, "shear_sound_speed_of_a_polycrystal_in_km/s": 5.74, "Debye_mean_of_the_sound_speeds_in_km/s": 6.32, "highest_sound_speed_in_any_direction_in_km/s": 9.5, "lowest_sound_speed_in_any_direction_in_km/s": 5.4, "acoustic_impedance_of_a_polycrystal_in_MRayl": 43.2, "Debye_temperature_from_the_elastic_constants_in_K": 830, "least_lattice_thermal_conductivity_at_300_K_by_Cahill's_model_in_W/(m_K)": 1.54, "lattice_thermal_conductivity_at_300_K_by_Slack's_formula_in_W/(m_K)": null}, "notes_on_the_results": {"notes": ["Sound, from the elastic constants by the DFT code's PBE+D3: in a polycrystal 9.31 km/s lengthwise and 5.74 in shear, from a bulk modulus of 199 GPa, a shear modulus of 153 GPa and a density of 4.64 g/cm³. Its acoustic impedance is 43.2 MRayl.", "The three waves' speeds in km/s are 9.14, 6.06 and 5.63 along a; 9.04, 6.06 and 6.06 along c. Over all directions they range from 5.40 to 9.50.", "Debye temperature: 830 K, from a mean speed of 6.32 km/s, which is over the single crystal's directions and weights the slowest waves most.", "Cahill's model gives 1.54 W/(m K) at 300 K for the conductivity that its lattice would have as a glass, which is roughly the least that it could have.", "In PBE+D3 it is a metal, whose electrons carry and scatter heat, so Slack's estimate is left out."]}, "run_times": {"this_calculation": ["PBE+D3 relaxation in a fixed cell for the elastic constants, 4 runs (12 atoms, 1,936 k-points): from 23 s (4 steps) to 2.2 min (5 steps) on 16 vCPUs, summing to 3.9 min."]}}